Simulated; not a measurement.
{"film": "amorphous In–Ga–Zn oxide (In:Ga:Zn = 2:3:1)", "defect": "one added H", "method": "Plane-wave PAW DFT in VASP 6.6.1, with the potentials In_d, Ga_d_GW, Zn, O and H, at 450 eV, in a periodic amorphous cell of about 72 metal atoms, made self-consistent at the one k-point (¼, ¼, ¼). Each run begins with a rough one in PBEsol, which in a charged cell gives a BRMIX warning, as it starts from neutral atoms. Every run is a single point at a structure that r²SCAN relaxed in our DFT code, in a cell that a learned potential had quenched. A defect's structure is a minimum from a search about one site. It needn't be the lowest there, nor its charge the stable one. The cell has one defect for about 100 O, and a uniform background cancels any charge. Its O are matched to the perfect film's by the least movement, which also names any vacant site, and a distance from the defect is from the nearest of that site and its H. r²SCAN and LAK are meta-GGAs, and HSE06 is a screened hybrid. A quadrupole coupling, as NMR sees it, is C_Q = eQV_zz/h, where V_zz is the largest principal value in size of the electric field gradient at the nucleus, with the atoms at rest and no spin. η is that tensor's asymmetry, from 0 to 1, and near 1 the sign of C_Q means little. Q is 2.85783 for ²H, −25.58 for ¹⁷O, 772 for ¹¹⁵In, 107 for ⁷¹Ga and 122 for ⁶⁷Zn, in mb (Pyykkö, Mol. Phys. 116, 1328, 2018), the last good to 8%. The cores are frozen, so their polarisation is left out. The atoms described are any H, any hydroxyl's O, the nearest metal to any H on metal and, where electrons are trapped, the nearby metal or pair of metals whose spheres gain most s electrons in r²SCAN. Beside an H, those must also match the metals that hold the electrons in our DFT code. If that leaves no O or no metal, the most changed one is added, which is that within 4 Å whose 1s level the defect moves most, up or down. In, Ga and Zn count as bonded to O within 2.65, 2.35 and 2.5 Å, and to H within 2.45, 2.2 and 2.25, and H to O within 1.3.", "film's_making": "The film is modelled by 8 cubic, periodic and stoichiometric cells of 174 atoms, with no surface and no hydrogen of their own. A learned potential cooled each from a melt, at 10 K/ps from 1,900 to 700 K, at no pressure. r²SCAN relaxed the cells to zero pressure, though a cube keeps a shear stress of about 1 GPa, and aged them: it put a vacancy (neutral, and +2) or a proton at each O, or a hydride beside each metal atom, relaxed, undid that and relaxed again, and kept any form that was over 0.04 eV lower with no O–O or metal–metal bond. A wider search can still find lower ones. A sputtered or ALD film isn't made so, and its structure may differ.", "known_errors": "Against PySCF's r²SCAN with all electrons in 11 small molecules, the gradients at In, Ga and Zn were on average 10 to 12% too small with the usual potentials, and 2 to 4% with semicore ones, which free the next s and p shells. With either they were about 4% too small at O, and 3% too large at H. In four cells of amorphous InGaZnO₄, semicore potentials raised In's by 10%, Ga's by 9% and Zn's by 4%. No value here is corrected for that. In five defects' cells with the usual potentials, a cutoff of 600 eV or four k-points moved an element's in r²SCAN by under 1% on average. No larger cell was tried, and no second code has repeated a film.", "lab_check": "Against seven measured couplings of Zn, Ga and O in crystalline oxides and hydroxides, r²SCAN's median miss was 20%, which misses our bar of 15%, LAK's 20% and HSE06's 18%. r²SCAN's were 20 to 26% too small at three Ga, 43% at the one Zn, and up to 17% too large at three O. With semicore potentials, which we tried afterwards, its median miss was 18%. We found none at In or H, or in a film.", "series": "Quadrupole couplings: added H atoms in amorphous In–Ga–Zn oxide (In:Ga:Zn = 2:3:1)", "cell": {"name": "cell 3, site 137", "atoms_with_no_defect": "In24 Ga36 Zn12 O102", "side_Å": 12.95, "film's_density_g/cm³": 5.81}, "charge": "−1", "hydrogen_is": "a hydroxyl", "atoms_within_4_Å_of_the_defect_or_described_below,_by_their_numbers_in_this_cell,_xyz_in_Å": "H 174: 0.00 0.00 0.00; O 122: -0.01 0.21 0.95; O 132: -0.16 0.47 -2.14; Ga 36: -1.78 0.83 1.29; O 171: -2.54 -0.35 -0.15; In 2: 0.67 -1.57 2.07; O 114: -0.43 -2.62 0.53; O 137: -1.72 2.23 0.01; In 11: 2.35 1.13 1.05; O 134: 2.46 -1.12 1.02; In 14: -2.30 1.09 -1.82; O 113: 1.54 2.73 -0.09; Ga 33: -2.23 -2.25 0.22; Ga 27: -0.69 -1.11 -3.03; O 138: -1.00 -2.54 -1.99; Zn 65: -0.15 3.42 0.23; Zn 68: 2.88 -2.07 -0.57; O 109: -1.36 1.68 2.97; Ga 53: 0.87 1.57 -3.22; O 167: 1.28 0.08 3.49; Ga 41: 0.31 -3.60 -0.92; O 141: 1.78 -2.89 -1.88; O 172: -1.11 -1.18 3.59", "about_this_form": ["In r²SCAN this form's highest filled level lies over the conduction edge or within 0.3 eV of it, so in a larger cell the band may take its electrons.", "Its H is bonded as at charge +1, and metals nearby trap the two further electrons. Except in Ga-rich films with no In, such forms nearly always lie over their site's form at +1 in HSE06, even with the Fermi level at the conduction edge."], "nuclei": [{"nucleus": "²H of atom 174", "is": "a hydroxyl's H", "neighbours_(and_how_many_O_each_metal_has)": "nearest O at 0.977 and 2.20 Å; its O has Ga at 1.90 Å (5 O), In at 2.22 Å (6 O), In at 2.54 Å (4 O)", "C_Q_MHz": {"r²SCAN": 0.264, "LAK": 0.263, "HSE06": 0.266}, "η": {"r²SCAN": 0.07, "LAK": 0.07, "HSE06": 0.07}}, {"nucleus": "¹⁷O of atom 122", "is": "a hydroxyl's O", "neighbours_(and_how_many_O_each_metal_has)": "Ga at 1.90 Å (5 O), In at 2.22 Å (6 O), In at 2.54 Å (4 O); H at 0.977 Å", "from_the_defect_Å": 0.98, "in_the_perfect_film": "Ga at 1.81 Å (5 O), In at 2.09 Å (6 O), In at 2.10 Å (5 O)", "moved_from_there_Å": 0.15, "in_the_perfect_film_in_r²SCAN": {"C_Q_MHz": 5.64, "η": 0.71}, "C_Q_MHz": {"r²SCAN": -6.18, "LAK": -6.47, "HSE06": -6.18}, "η": {"r²SCAN": 0.56, "LAK": 0.5, "HSE06": 0.58}}, {"nucleus": "¹¹⁵In of atom 11", "is": "a metal with a share of the trapped electrons", "neighbours": "O at 2.12, 2.18, 2.25 and 2.54 Å; nearest metal Zn at 3.33 Å", "from_the_defect_Å": 2.82, "in_the_perfect_film": "O at 2.06, 2.10, 2.13, 2.13 and 2.62 Å; nearest metal In at 3.20 Å", "moved_from_there_Å": 1.33, "s_electrons_gained_in_r²SCAN": 0.19, "in_the_perfect_film_in_r²SCAN": {"C_Q_MHz": 520, "η": 0.24}, "C_Q_MHz": {"r²SCAN": 217, "LAK": 210, "HSE06": 222}, "η": {"r²SCAN": 0.95, "LAK": 0.89, "HSE06": 0.97}}], "other_atoms_within_4_Å": {"columns": "the atom (and its neighbours), its distance from the defect in Å, C_Q in MHz in the perfect film in r²SCAN, the same here in r²SCAN, LAK and HSE06, and η here in r²SCAN", "rows": ["O 132 (InGa2, was In2Ga2) 2.20 -2.90 3.56 3.29 3.70 0.96", "Ga 36 (5 O) 2.35 -12.1 13.4 13.3 13.3 0.40", "O 171 (In2Ga2) 2.57 -3.80 -3.56 -3.42 -3.68 0.43", "In 2 (6 O) 2.69 -254 -187 -184 -195 0.32", "O 114 (InGa2) 2.71 5.76 6.02 5.64 6.26 0.34", "O 137 (InGaZn2) 2.81 2.32 2.34 2.27 2.48 0.41", "O 134 (In2Zn) 2.89 2.84 3.50 3.10 3.67 0.32", "In 14 (6 O) 3.13 311 185 184 194 0.88", "O 113 (InZn2) 3.13 4.60 4.25 3.91 4.51 0.71", "Ga 33 (4 O) 3.17 -23.9 -24.1 -24.3 -24.9 0.29", "Ga 27 (4 O) 3.30 19.0 18.9 18.9 19.6 0.45", "O 138 (InGa2) 3.38 4.09 3.98 3.76 4.14 0.82", "Zn 65 (4 O) 3.43 -23.4 26.5 27.0 27.2 0.93", "Zn 68 (3 O, was 4 O) 3.59 29.2 51.4 52.4 52.4 0.11", "O 109 (InGa3) 3.67 3.01 3.32 3.16 3.39 0.39", "Ga 53 (4 O) 3.69 14.1 15.7 15.7 16.4 0.21", "O 167 (InGa2) 3.72 4.95 3.90 3.73 4.22 0.63", "Ga 41 (5 O) 3.73 7.1 -5.5 -5.7 -5.7 0.60", "O 141 (Ga2Zn) 3.88 4.40 5.35 5.02 5.48 0.51", "O 172 (InGa3) 3.94 3.25 2.88 2.77 2.94 0.82"]}, "run_times": ["r²SCAN ground state, with core levels and field gradients, in VASP, 2 runs (174 to 175 atoms): 539 to 784 s each on 16 vCPUs (AMD EPYC).", "LAK ground state, with core levels and field gradients, in VASP (175 atoms): 602 s on 16 vCPUs (AMD EPYC).", "HSE06 ground state, with core levels and field gradients, in VASP (175 atoms): 4,541 s on 16 vCPUs (AMD EPYC)."]}